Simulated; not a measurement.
{"material": "amorphous SiZrO₄ on InP", "family": "amorphous insulators on silicon, germanium and other cubic channels", "design": {"channel": "InP", "host": "Si", "guest": "Zr", "share": 0.5, "nitrogen": 0}, "what": "one periodic stack of amorphous SiZrO₄ and InP(001), with two interfaces", "formula": "In48Zr25O112P40Si25", "method": "A stack is periodic, with two abrupt interfaces on InP(001), and has no native oxide, interlayer, hydrogen or fixed charge. Both of the channel's faces end in In. The insulator has just enough extra anions to take the electrons of the faces' cut bonds. The insulator was melted and quenched between the faces by the learned potential PET-MAD, with every mass set to 25 u, under restraints that keep the channel whole, its back bonds free of anions, the anions apart and the film unpolarised. Then r²SCAN relaxed it for up to about eight steps at one k-point, with the channel's inner planes held, and lined up the two sides by the potentials at their atoms. The insulator's edges are medians over 6 cells of the glass alone, which PET-MAD quenched and r²SCAN relaxed. They are from PBE0 with 1/ε∞ of exact exchange, in one snapshot of PET-MAD's zero-point and 300 K vibrations. The channel's edges are HSE06's at r²SCAN's lattice, with the valence edge raised as spin–orbit coupling raises r²SCAN's. The code is our DFT code, but for the channel's lattice and spin–orbit shift and the glass's ε∞, which are VASP's.", "check_against_measurements": {"summary": "This method failed its check, against internal photoemission from one group on 12 channels and photoemission from seven groups on silicon. Between channels, a change in the insulator's conduction edge over the channel's valence edge was 0.68 eV off (root mean square), where 0.5 was allowed and predicting no change gives 0.70. A change of insulator was 0.69 eV off for electrons, against 0.64, and 0.87 for holes, against 0.92. Without silica, both were about twice as far off as predicting no change. Against internal photoemission, the conduction edges of insulators other than silica lay 0.5 eV too low on silicon, on average, and 0.5 eV too high on germanium. Barriers for holes were 0.7 eV too high on average, and Al₂O₃'s and HfO₂'s on silicon 0.9 to 2.3 eV too high. Nine of the alloy channels weren't compared, SiGe among them. The channel's gap, which the barrier for electrons subtracts, is unchecked, as are the density, the permittivity and the bonds.", "properties": {}}, "caveats": ["The potential feels no long-range field, and it sets where the ions near the interface end up, and so the interface's dipole. Melting eight pairs again in r²SCAN moved their mean barriers by up to 0.7 eV, and the standard errors leave that out.", "A stack has a gap if r²SCAN gives it over 0.3 eV at its one k-point. The others are averaged in, and the mean is unsound if they are the majority.", "By our own rule, a cell is partly crystallised if its cations' strongest Bragg peak is over half a perfect crystal's. Glassy ones have 0.15 to 0.4 of it, and some lie between.", "The hybrid's gaps of these glasses can miss those of real films by about 2 eV either way. Silica's is 9.9 eV against a measured 8.9 (Afanas'ev and Stesmans, 2000)."], "this_stack": {"electron_barrier_ev": 2.293, "hole_barrier_ev": 3.685, "r2scan_gap_at_one_k_point_ev": 1.616}, "mean_of_all_stacks": {"electron_barrier_ev": 2.894, "hole_barrier_ev": 3.085, "percent_with_a_gap": 100.0}, "partly_crystallised": false, "strongest_bragg_peak_of_the_cations": 0.147, "mean_atom_of_the_channel_faces": {"bonds_to_insulator_anions": 2.688, "bonds_to_insulator_cations": 0.125, "bonds_along_the_face": 0.0, "share_with_under_four_bonds": 0.0}, "largest_force_left_ev_angstrom": 0.066, "quench_ps": 13.8, "structure_from_learned_potential": {"lattice_angstrom": [[11.81, 0.0, 0.0], [0.0, 11.81, 0.0], [0.0, 0.0, 32.101]], "sites_fractional": [["In", 0.991, 0.0099, 0.4533], ["In", 0.2508, 0.2412, 0.452], ["In", 0.0304, 0.4377, 0.4773], ["In", 0.2794, 0.7724, 0.4547], ["In", 0.5171, 0.0111, 0.4583], ["In", 0.7562, 0.2524, 0.4732], ["In", 0.4512, 0.4969, 0.4553], ["In", 0.8115, 0.7466, 0.4643], ["P", 0.1252, 0.3727, 0.4113], ["P", 0.3858, 0.1224, 0.4116], ["P", 0.124, 0.8773, 0.4145], ["P", 0.371, 0.6339, 0.4026], ["P", 0.6257, 0.3851, 0.4234], ["P", 0.8602, 0.1352, 0.4122], ["P", 0.6374, 0.8618, 0.4211], ["P", 0.9006, 0.6117, 0.4148], ["In", 0.9945, 0.2474, 0.3673], ["In", 0.2501, 0.9998, 0.3675], ["In", 0.9988, 0.7483, 0.3678], ["In", 0.2442, 0.4983, 0.3647], ["In", 0.5117, 0.2599, 0.3698], ["In", 0.7463, 0.996, 0.3695], ["In", 0.5135, 0.7595, 0.3668], ["In", 0.7529, 0.5066, 0.3718], ["P", 0.125, 0.125, 0.3219], ["P", 0.375, 0.375, 0.3219], ["P", 0.125, 0.625, 0.3219], ["P", 0.375, 0.875, 0.3219], ["P", 0.625, 0.125, 0.3219], ["P", 0.875, 0.375, 0.3219], ["P", 0.625, 0.625, 0.3219], ["P", 0.875, 0.875, 0.3219], ["In", 0.0, 0.0, 0.2759], ["In", 0.25, 0.25, 0.2759], ["In", 0.0, 0.5, 0.2759], ["In", 0.25, 0.75, 0.2759], ["In", 0.5, 0.0, 0.2759], ["In", 0.75, 0.25, 0.2759], ["In", 0.5, 0.5, 0.2759], ["In", 0.75, 0.75, 0.2759], ["P", 0.125, 0.375, 0.2299], ["P", 0.375, 0.125, 0.2299], ["P", 0.125, 0.875, 0.2299], ["P", 0.375, 0.625, 0.2299], ["P", 0.625, 0.375, 0.2299], ["P", 0.875, 0.125, 0.2299], ["P", 0.625, 0.875, 0.2299], ["P", 0.875, 0.625, 0.2299], ["In", 0.0, 0.25, 0.184], ["In", 0.25, 0.0, 0.184], ["In", 0.0, 0.75, 0.184], ["In", 0.25, 0.5, 0.184], ["In", 0.5, 0.25, 0.184], ["In", 0.75, 0.0, 0.184], ["In", 0.5, 0.75, 0.184], ["In", 0.75, 0.5, 0.184], ["P", 0.125, 0.125, 0.138], ["P", 0.375, 0.375, 0.138], ["P", 0.125, 0.625, 0.138], ["P", 0.375, 0.875, 0.138], ["P", 0.625, 0.125, 0.138], ["P", 0.875, 0.375, 0.138], ["P", 0.625, 0.625, 0.138], ["P", 0.875, 0.875, 0.138], ["In", 0.9976, 0.0045, 0.0922], ["In", 0.2518, 0.2479, 0.0921], ["In", 0.9942, 0.5071, 0.0924], ["In", 0.2527, 0.751, 0.0914], ["In", 0.4953, 0.0019, 0.0894], ["In", 0.7469, 0.2536, 0.0911], ["In", 0.5024, 0.4978, 0.0909], ["In", 0.764, 0.7368, 0.0911], ["P", 0.1274, 0.3829, 0.0508], ["P", 0.3727, 0.1359, 0.0402], ["P", 0.1317, 0.8896, 0.0462], ["P", 0.3801, 0.6287, 0.045], ["P", 0.6322, 0.382, 0.0434], ["P", 0.8795, 0.1342, 0.0454], ["P", 0.6298, 0.8645, 0.0525], ["P", 0.8787, 0.6131, 0.0391], ["In", 0.9912, 0.2859, 0.0029], ["In", 0.2224, 0.0345, 0.9953], ["In", 0.0129, 0.7567, 0.0033], ["In", 0.2532, 0.4976, 0.9997], ["In", 0.5292, 0.2444, 0.9939], ["In", 0.7515, 0.9971, 0.0087], ["In", 0.5513, 0.7208, 0.9998], ["In", 0.7343, 0.4827, 0.978], ["Zr", 0.1956, 0.8169, 0.5909], ["O", 0.0517, 0.3386, 0.6248], ["O", 0.6443, 0.3191, 0.9482], ["O", 0.9285, 0.2777, 0.4953], ["O", 0.9067, 0.1041, 0.9225], ["O", 0.4582, 0.3252, 0.7511], ["Si", 0.463, 0.2465, 0.7104], ["O", 0.7826, 0.2754, 0.8819], ["Si", 0.7402, 0.5195, 0.7215], ["O", 0.3199, 0.5523, 0.5634], ["O", 0.2096, 0.742, 0.5305], ["Zr", 0.567, 0.9671, 0.8241], ["Zr", 0.8831, 0.4228, 0.8964], ["O", 0.5365, 0.4348, 0.5829], ["O", 0.6642, 0.9764, 0.7683], ["O", 0.9075, 0.0357, 0.6095], ["O", 0.2555, 0.5391, 0.8179], ["Zr", 0.8913, 0.4242, 0.6339], ["O", 0.9523, 0.0764, 0.515], ["Zr", 0.198, 0.601, 0.7586], ["Zr", 0.2166, 0.7661, 0.8341], ["Si", 0.66, 0.6855, 0.6531], ["Si", 0.1281, 0.3897, 0.9112], ["Si", 0.7783, 0.8062, 0.9509], ["Zr", 0.4771, 0.8463, 0.6274], ["Si", 0.1146, 0.6021, 0.6555], ["O", 0.0602, 0.4955, 0.7612], ["Zr", 0.741, 0.2339, 0.694], ["O", 0.4145, 0.3839, 0.945], ["O", 0.7445, 0.0325, 0.5615], ["O", 0.2455, 0.0532, 0.7162], ["O", 0.5328, 0.197, 0.5972], ["Zr", 0.205, 0.3326, 0.6558], ["O", 0.3331, 0.7233, 0.8768], ["O", 0.2924, 0.7503, 0.7781], ["Si", 0.0368, 0.1433, 0.9236], ["O", 0.3188, 0.5214, 0.735], ["O", 0.8879, 0.89, 0.4866], ["O", 0.7722, 0.521, 0.917], ["O", 0.1175, 0.3206, 0.5191], ["O", 0.2733, 0.9566, 0.933], ["O", 0.2433, 0.0033, 0.5592], ["O", 0.8105, 0.8394, 0.5935], ["Zr", 0.6061, 0.1184, 0.5493], ["O", 0.8282, 0.698, 0.528], ["Si", 0.3736, 0.0083, 0.7105], ["O", 0.0922, 0.1455, 0.9705], ["Si", 0.959, 0.1527, 0.7814], ["O", 0.835, 0.5864, 0.7469], ["Si", 0.2314, 0.019, 0.8889], ["O", 0.6658, 0.2908, 0.5343], ["O", 0.4542, 0.8362, 0.961], ["O", 0.0775, 0.1579, 0.564], ["O", 0.3688, 0.6367, 0.4915], ["O", 0.0425, 0.0923, 0.6861], ["O", 0.5751, 0.2782, 0.6807], ["O", 0.4875, 0.8125, 0.8065], ["O", 0.2194, 0.5148, 0.654], ["O", 0.49, 0.536, 0.8907], ["O", 0.3987, 0.9441, 0.6673], ["O", 0.878, 0.2527, 0.6555], ["O", 0.4592, 0.1126, 0.7177], ["Si", 0.7671, 0.791, 0.8597], ["Zr", 0.3063, 0.7659, 0.9394], ["Zr", 0.9195, 0.7143, 0.6081], ["O", 0.7132, 0.7019, 0.972], ["O", 0.1858, 0.3368, 0.7957], ["O", 0.236, 0.3765, 0.8778], ["Si", 0.0792, 0.8221, 0.6817], ["O", 0.4757, 0.1089, 0.8092], ["Si", 0.4207, 0.7948, 0.7623], ["O", 0.9265, 0.1242, 0.8284], ["O", 0.1001, 0.0516, 0.8952], ["O", 0.6017, 0.0814, 0.9916], ["Zr", 0.3913, 0.2676, 0.8963], ["O", 0.3898, 0.3403, 0.8306], ["O", 0.8446, 0.1216, 0.7528], ["O", 0.2964, 0.2137, 0.5499], ["O", 0.1794, 0.3889, 0.9569], ["O", 0.9088, 0.5432, 0.5791], ["Si", 0.0922, 0.3596, 0.7593], ["O", 0.3505, 0.9064, 0.4873], ["O", 0.6441, 0.4557, 0.7481], ["Zr", 0.4926, 0.5361, 0.7339], ["O", 0.6391, 0.1184, 0.4853], ["Si", 0.4579, 0.5145, 0.9388], ["O", 0.7923, 0.4242, 0.6894], ["O", 0.3544, 0.3706, 0.4874], ["O", 0.3455, 0.595, 0.9494], ["O", 0.3211, 0.3767, 0.6064], ["O", 0.1998, 0.1622, 0.625], ["O", 0.1747, 0.5238, 0.5091], ["O", 0.8842, 0.5008, 0.4962], ["Zr", 0.8976, 0.9403, 0.5487], ["O", 0.5398, 0.6711, 0.6262], ["O", 0.1567, 0.741, 0.9615], ["O", 0.7044, 0.5143, 0.5398], ["O", 0.6632, 0.1151, 0.9076], ["O", 0.9807, 0.285, 0.77], ["O", 0.0852, 0.6924, 0.8062], ["O", 0.4647, 0.7102, 0.7275], ["O", 0.4507, 0.1568, 0.9385], ["Zr", 0.5365, 0.9977, 0.9393], ["Zr", 0.9238, 0.6042, 0.7996], ["Zr", 0.8094, 0.0878, 0.8721], ["O", 0.5715, 0.9679, 0.6008], ["O", 0.5531, 0.5508, 0.9722], ["Zr", 0.0042, 0.1543, 0.6312], ["O", 0.1074, 0.6734, 0.612], ["O", 0.4967, 0.5745, 0.7967], ["O", 0.0484, 0.2734, 0.9047], ["Si", 0.2644, 0.6196, 0.524], ["O", 0.0687, 0.0809, 0.7671], ["O", 0.8469, 0.7381, 0.8245], ["Zr", 0.267, 0.382, 0.541], ["O", 0.1359, 0.6922, 0.6956], ["O", 0.6487, 0.8251, 0.657], ["Zr", 0.4808, 0.3254, 0.6274], ["O", 0.5571, 0.282, 0.8715], ["O", 0.3834, 0.8583, 0.5709], ["O", 0.8294, 0.7818, 0.9047], ["O", 0.2239, 0.9231, 0.8519], ["O", 0.4641, 0.4844, 0.6683], ["Si", 0.7173, 0.0985, 0.7728], ["O", 0.0466, 0.4901, 0.8984], ["O", 0.4618, 0.042, 0.5262], ["O", 0.506, 0.9546, 0.8806], ["O", 0.6441, 0.7302, 0.8602], ["O", 0.085, 0.8955, 0.7241], ["O", 0.6533, 0.208, 0.7518], ["O", 0.8917, 0.3764, 0.9633], ["O", 0.326, 0.7271, 0.6271], ["O", 0.1396, 0.3317, 0.7132], ["Zr", 0.4992, 0.6568, 0.8479], ["O", 0.7739, 0.6403, 0.6323], ["Si", 0.6634, 0.4032, 0.5649], ["O", 0.7478, 0.3785, 0.6036], ["Si", 0.8337, 0.5628, 0.5359], ["Si", 0.2117, 0.1349, 0.5752], ["O", 0.6919, 0.9152, 0.9481], ["O", 0.2976, 0.1341, 0.8785], ["O", 0.7412, 0.9291, 0.8521], ["Si", 0.2675, 0.405, 0.8277], ["O", 0.8802, 0.8589, 0.9797], ["O", 0.1558, 0.8835, 0.6466], ["Zr", 0.7311, 0.9673, 0.6246], ["Zr", 0.3871, 0.571, 0.6234], ["Si", 0.3617, 0.9521, 0.5348], ["O", 0.3634, 0.2736, 0.6767], ["O", 0.7235, 0.0869, 0.6699], ["O", 0.9898, 0.5504, 0.6591], ["Si", 0.6609, 0.2542, 0.9051], ["O", 0.4013, 0.9227, 0.748], ["O", 0.1198, 0.1402, 0.4773], ["O", 0.6924, 0.1337, 0.8217], ["O", 0.887, 0.4845, 0.8356], ["O", 0.6528, 0.6115, 0.6968], ["Zr", 0.5352, 0.256, 0.8045], ["Si", 0.1119, 0.0317, 0.7228], ["O", 0.9567, 0.7925, 0.6631], ["O", 0.0256, 0.8421, 0.572], ["Si", 0.0332, 0.1959, 0.5139]]}, "structure_after_r2scan": {"lattice_angstrom": [[11.81, 0.0, 0.0], [0.0, 11.81, 0.0], [0.0, 0.0, 32.101]], "sites_fractional": [["In", 0.9869, 0.0038, 0.4538], ["In", 0.2475, 0.234, 0.4533], ["In", 0.024, 0.431, 0.4769], ["In", 0.2781, 0.7665, 0.4533], ["In", 0.5138, 0.0059, 0.4587], ["In", 0.7507, 0.2481, 0.4732], ["In", 0.4463, 0.4932, 0.4554], ["In", 0.8121, 0.7378, 0.4668], ["P", 0.1246, 0.3673, 0.412], ["P", 0.3843, 0.1191, 0.4121], ["P", 0.1215, 0.8728, 0.415], ["P", 0.3711, 0.6303, 0.4019], ["P", 0.6233, 0.3833, 0.4244], ["P", 0.8574, 0.1316, 0.413], ["P", 0.6365, 0.8565, 0.4226], ["P", 0.9015, 0.6068, 0.4158], ["In", 0.9922, 0.2441, 0.3675], ["In", 0.2477, 0.9973, 0.3677], ["In", 0.9962, 0.7458, 0.3678], ["In", 0.2411, 0.495, 0.3648], ["In", 0.5096, 0.2582, 0.37], ["In", 0.7438, 0.9928, 0.3698], ["In", 0.5134, 0.759, 0.3668], ["In", 0.7514, 0.5045, 0.3721], ["P", 0.125, 0.125, 0.3219], ["P", 0.375, 0.375, 0.3219], ["P", 0.125, 0.625, 0.3219], ["P", 0.375, 0.875, 0.3219], ["P", 0.625, 0.125, 0.3219], ["P", 0.875, 0.375, 0.3219], ["P", 0.625, 0.625, 0.3219], ["P", 0.875, 0.875, 0.3219], ["In", 0.0, 0.0, 0.2759], ["In", 0.25, 0.25, 0.2759], ["In", 0.0, 0.5, 0.2759], ["In", 0.25, 0.75, 0.2759], ["In", 0.5, 0.0, 0.2759], ["In", 0.75, 0.25, 0.2759], ["In", 0.5, 0.5, 0.2759], ["In", 0.75, 0.75, 0.2759], ["P", 0.125, 0.375, 0.2299], ["P", 0.375, 0.125, 0.2299], ["P", 0.125, 0.875, 0.2299], ["P", 0.375, 0.625, 0.2299], ["P", 0.625, 0.375, 0.2299], ["P", 0.875, 0.125, 0.2299], ["P", 0.625, 0.875, 0.2299], ["P", 0.875, 0.625, 0.2299], ["In", 0.0, 0.25, 0.184], ["In", 0.25, 0.0, 0.184], ["In", 0.0, 0.75, 0.184], ["In", 0.25, 0.5, 0.184], ["In", 0.5, 0.25, 0.184], ["In", 0.75, 0.0, 0.184], ["In", 0.5, 0.75, 0.184], ["In", 0.75, 0.5, 0.184], ["P", 0.125, 0.125, 0.138], ["P", 0.375, 0.375, 0.138], ["P", 0.125, 0.625, 0.138], ["P", 0.375, 0.875, 0.138], ["P", 0.625, 0.125, 0.138], ["P", 0.875, 0.375, 0.138], ["P", 0.625, 0.625, 0.138], ["P", 0.875, 0.875, 0.138], ["In", 0.9964, 0.0056, 0.0919], ["In", 0.2526, 0.246, 0.0927], ["In", 0.9955, 0.5061, 0.0924], ["In", 0.2531, 0.7492, 0.0913], ["In", 0.4961, 0.0004, 0.0899], ["In", 0.748, 0.2529, 0.0908], ["In", 0.5019, 0.4976, 0.0912], ["In", 0.7637, 0.7365, 0.091], ["P", 0.1278, 0.379, 0.0511], ["P", 0.3694, 0.1311, 0.0407], ["P", 0.1296, 0.8872, 0.0461], ["P", 0.3751, 0.6212, 0.0446], ["P", 0.631, 0.3817, 0.0432], ["P", 0.8791, 0.1344, 0.0439], ["P", 0.6276, 0.8625, 0.0524], ["P", 0.8778, 0.6101, 0.0389], ["In", 0.9929, 0.2878, 0.0009], ["In", 0.2182, 0.0307, 0.9954], ["In", 0.009, 0.756, 0.003], ["In", 0.2558, 0.4796, 0.9983], ["In", 0.5252, 0.2392, 0.9963], ["In", 0.7494, 0.9945, 0.0086], ["In", 0.5404, 0.7174, 0.0018], ["In", 0.729, 0.4891, 0.9795], ["Zr", 0.1861, 0.8107, 0.5913], ["O", 0.0432, 0.3289, 0.6263], ["O", 0.6297, 0.3118, 0.9479], ["O", 0.923, 0.2714, 0.4962], ["O", 0.8968, 0.0932, 0.9233], ["O", 0.4477, 0.3127, 0.7521], ["Si", 0.452, 0.2359, 0.7109], ["O", 0.7705, 0.2655, 0.8828], ["Si", 0.731, 0.5112, 0.7215], ["O", 0.3116, 0.5462, 0.5634], ["O", 0.1987, 0.7352, 0.5325], ["Zr", 0.5548, 0.9521, 0.8246], ["Zr", 0.8682, 0.4144, 0.8969], ["O", 0.524, 0.4295, 0.5829], ["O", 0.6541, 0.964, 0.7698], ["O", 0.9011, 0.0252, 0.6115], ["O", 0.246, 0.5267, 0.8175], ["Zr", 0.8819, 0.4139, 0.6347], ["O", 0.9478, 0.0708, 0.5154], ["Zr", 0.1867, 0.5903, 0.7589], ["Zr", 0.2062, 0.7595, 0.8339], ["Si", 0.6528, 0.6775, 0.6523], ["Si", 0.1134, 0.3802, 0.91], ["Si", 0.7686, 0.7981, 0.9524], ["Zr", 0.4693, 0.8385, 0.6267], ["Si", 0.1023, 0.5933, 0.6553], ["O", 0.0505, 0.4836, 0.7627], ["Zr", 0.7305, 0.2248, 0.6944], ["O", 0.3962, 0.3818, 0.9492], ["O", 0.739, 0.0326, 0.5636], ["O", 0.2337, 0.0354, 0.7176], ["O", 0.5261, 0.1917, 0.598], ["Zr", 0.1961, 0.3266, 0.6562], ["O", 0.3248, 0.7142, 0.8753], ["O", 0.2799, 0.7411, 0.7774], ["Si", 0.027, 0.1334, 0.9236], ["O", 0.3079, 0.5098, 0.736], ["O", 0.8815, 0.8837, 0.4884], ["O", 0.7591, 0.5153, 0.9167], ["O", 0.1126, 0.3144, 0.5189], ["O", 0.268, 0.9536, 0.933], ["O", 0.2357, 0.9981, 0.5596], ["O", 0.8, 0.8339, 0.5917], ["Zr", 0.5993, 0.1144, 0.5498], ["O", 0.8364, 0.6845, 0.5322], ["Si", 0.363, 0.9961, 0.7105], ["O", 0.0858, 0.139, 0.9698], ["Si", 0.9486, 0.1411, 0.7823], ["O", 0.8248, 0.5766, 0.748], ["Si", 0.2235, 0.0135, 0.889], ["O", 0.6577, 0.2867, 0.5354], ["O", 0.444, 0.8322, 0.9626], ["O", 0.0703, 0.1536, 0.5648], ["O", 0.3596, 0.633, 0.4922], ["O", 0.0333, 0.0883, 0.6874], ["O", 0.5644, 0.2686, 0.6817], ["O", 0.4741, 0.7986, 0.807], ["O", 0.2095, 0.5084, 0.6546], ["O", 0.4771, 0.5206, 0.8906], ["O", 0.3893, 0.9342, 0.667], ["O", 0.8669, 0.2425, 0.655], ["O", 0.446, 0.1023, 0.7179], ["Si", 0.7562, 0.7797, 0.8611], ["Zr", 0.2986, 0.7625, 0.9382], ["Zr", 0.9087, 0.7058, 0.6039], ["O", 0.7065, 0.6936, 0.975], ["O", 0.1741, 0.3235, 0.797], ["O", 0.2248, 0.369, 0.8785], ["Si", 0.0628, 0.8122, 0.6808], ["O", 0.4641, 0.0933, 0.8095], ["Si", 0.4094, 0.7831, 0.7623], ["O", 0.9161, 0.1143, 0.8296], ["O", 0.0907, 0.0414, 0.8953], ["O", 0.5976, 0.0764, 0.9915], ["Zr", 0.3811, 0.2624, 0.8985], ["O", 0.3788, 0.3282, 0.8316], ["O", 0.8341, 0.1099, 0.754], ["O", 0.2897, 0.2088, 0.5509], ["O", 0.1586, 0.3808, 0.9569], ["O", 0.9031, 0.5247, 0.58], ["Si", 0.0823, 0.3477, 0.76], ["O", 0.3433, 0.9004, 0.4878], ["O", 0.6334, 0.4471, 0.7475], ["Zr", 0.4815, 0.5249, 0.7338], ["O", 0.6345, 0.1134, 0.4865], ["Si", 0.4476, 0.5094, 0.9395], ["O", 0.7847, 0.4144, 0.6905], ["O", 0.3508, 0.3662, 0.4883], ["O", 0.3368, 0.5927, 0.9491], ["O", 0.3131, 0.3714, 0.6074], ["O", 0.1922, 0.1542, 0.6257], ["O", 0.1663, 0.5179, 0.5096], ["O", 0.8736, 0.4882, 0.4961], ["Zr", 0.8907, 0.9384, 0.5495], ["O", 0.5309, 0.6634, 0.6264], ["O", 0.1489, 0.7433, 0.9595], ["O", 0.6973, 0.5091, 0.5418], ["O", 0.6534, 0.1053, 0.9086], ["O", 0.9708, 0.2731, 0.7705], ["O", 0.0764, 0.6807, 0.807], ["O", 0.4552, 0.698, 0.7279], ["O", 0.44, 0.1511, 0.94], ["Zr", 0.527, 0.9912, 0.9409], ["Zr", 0.9135, 0.5927, 0.8006], ["Zr", 0.7984, 0.0773, 0.8729], ["O", 0.5649, 0.9604, 0.6012], ["O", 0.5444, 0.5472, 0.9716], ["Zr", 0.9964, 0.146, 0.6319], ["O", 0.0952, 0.6645, 0.6119], ["O", 0.4854, 0.5623, 0.797], ["O", 0.0357, 0.2629, 0.9039], ["Si", 0.2553, 0.6146, 0.5242], ["O", 0.0577, 0.0681, 0.7681], ["O", 0.8368, 0.7259, 0.8262], ["Zr", 0.2615, 0.377, 0.5409], ["O", 0.1213, 0.6838, 0.6955], ["O", 0.6421, 0.8164, 0.6569], ["Zr", 0.4725, 0.3191, 0.628], ["O", 0.5448, 0.2696, 0.8721], ["O", 0.3751, 0.8531, 0.5711], ["O", 0.8178, 0.7696, 0.9062], ["O", 0.2186, 0.9162, 0.8525], ["O", 0.4545, 0.4775, 0.6688], ["Si", 0.7066, 0.0867, 0.7736], ["O", 0.0324, 0.4801, 0.8963], ["O", 0.4551, 0.0366, 0.5271], ["O", 0.4979, 0.9472, 0.8816], ["O", 0.6315, 0.7215, 0.8609], ["O", 0.064, 0.8863, 0.7232], ["O", 0.6417, 0.1948, 0.7522], ["O", 0.8836, 0.3749, 0.9633], ["O", 0.3173, 0.7195, 0.6269], ["O", 0.1313, 0.322, 0.7141], ["Zr", 0.4878, 0.6432, 0.8481], ["O", 0.7651, 0.6329, 0.63], ["Si", 0.6524, 0.3979, 0.5662], ["O", 0.7307, 0.3726, 0.6066], ["Si", 0.8293, 0.5478, 0.5371], ["Si", 0.2045, 0.1294, 0.5758], ["O", 0.68, 0.9044, 0.9489], ["O", 0.2874, 0.1306, 0.8793], ["O", 0.7317, 0.9177, 0.8532], ["Si", 0.2572, 0.3932, 0.8281], ["O", 0.8713, 0.8539, 0.9801], ["O", 0.1442, 0.8739, 0.6473], ["Zr", 0.7239, 0.9592, 0.6251], ["Zr", 0.3777, 0.5636, 0.6233], ["Si", 0.3542, 0.947, 0.535], ["O", 0.3539, 0.2665, 0.6771], ["O", 0.7144, 0.0774, 0.6714], ["O", 0.9808, 0.5361, 0.6607], ["Si", 0.6488, 0.2441, 0.9059], ["O", 0.3953, 0.9113, 0.748], ["O", 0.1158, 0.1329, 0.4781], ["O", 0.681, 0.1231, 0.8225], ["O", 0.8701, 0.4725, 0.8353], ["O", 0.6474, 0.6039, 0.6961], ["Zr", 0.5227, 0.241, 0.8055], ["Si", 0.099, 0.0205, 0.7232], ["O", 0.9427, 0.7817, 0.6606], ["O", 0.0177, 0.838, 0.5723], ["Si", 0.0284, 0.1904, 0.514]]}, "definitions": "The barrier for holes is the channel's valence edge less the insulator's, and that for electrons is the insulator's conduction edge less the channel's. By our own rule, the glass's valence edge passes over one filled level for every 20 anions, which in oxides usually puts it 0.2 to 0.7 eV under the highest, and with nitrogen can put it further. Its conduction edge passes over up to as many empty levels that are spread over fewer than ten atoms.", "run_times": ["r²SCAN and HSE06 on the channel's crystal in our DFT code (8 atoms): 28 s on 16 vCPUs (AMD EPYC).", "melt, quench and vibrations of the glass with PET-MAD, 6 runs (108 atoms): 3,154 to 3,234 s each on 4 vCPUs (AMD EPYC).", "r²SCAN relaxation of the glass in our DFT code, 6 runs (108 atoms): 109 to 678 s each on 16 vCPUs (AMD EPYC, Intel Xeon).", "levels of the glass in our DFT code, once with HSE06 and twice with dielectric-dependent PBE0, 6 runs (108 atoms): 219 to 726 s each on 16 vCPUs (AMD EPYC, Intel Xeon).", "melt and quench of the insulator on the channel with PET-MAD, 10 runs (250 atoms): 702 to 1,395 s each on 16 vCPUs (AMD EPYC, Intel Xeon).", "r²SCAN relaxation of the stack in our DFT code, 10 runs (250 atoms): 202 to 518 s each on 16 vCPUs (AMD EPYC, Intel Xeon)."]}